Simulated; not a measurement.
{"formula": "MgIn2Ga6", "space_group": "P6/mmm", "property": "Bader charges", "method": {"name": "r²SCAN, with Bader's analysis of the density", "program": "our DFT code", "known_error": "In our tests on over 100 crystals, our DFT code's and VASP's mean charges of an element differed by 0.01 e in the median, and by about 0.3 e at most, in perchlorates, where our DFT code's match a calculation with all the electrons."}, "notes": ["A Bader charge is not an oxidation state: in a salt it's usually smaller, and in an alloy it also counts how the atoms share the space.", "Our own script averages the atoms' charges, and gives any maximum of the density on a bond between two like atoms of a non-metal or metalloid to those atoms.", "Electrons between the atoms, as in an electride, count as an atom's unless the density has a maximum there."], "structure": {"cell": {"a": 7.4, "c": 4.068}, "sites": [["Mg", "1a", 0, 0, 0], ["In", "2c", "1/3", "2/3", 0], ["Ga", "6k", 0.3327, 0, 0.5]], "relaxed_in": "r²SCAN", "starting_structure": "a calculated one from the Alexandria database"}, "values": {"mean_charges_e": {"Mg": 1.44, "In": 0.31, "Ga": -0.34}, "mean_basin_volumes_Å3": {"Mg": 9.5, "In": 24.5, "Ga": 22.4}}, "ground_state": {"method": "r²SCAN", "program": "our DFT code", "energy_above_hull_meV_per_atom": 107, "magnetic_order": "none"}, "run_times": {"this_property": ["Our DFT code, r²SCAN single point with Bader charges (9 atoms, 588 k-points): 22 s on 4 vCPUs (Intel Xeon)."]}}